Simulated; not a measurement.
{"formula": "CaMg2N2", "space_group": "P-3m1", "property": "point defect", "of": {"defect": "interstitial N"}, "method": {"name": "r²SCAN supercell at one k-point, searched from several starting structures in PBEsol, corrected for its size, and set against HSE06's band edges", "program": "VASP 6.6.1, with our DFT code for the band edges and the permittivity, and pydefect 0.10.1 for the correction"}, "notes": ["Charges from +3 to −3 were calculated, in a supercell of 90 atoms whose images lie 10.6 Å apart. There, at one mean-value k-point, away from Γ, VASP relaxed 27 defect structures with PBEsol, and then, with r²SCAN, the best at each charge that the defect held. A relaxation stops, often at its first step in the second functional, once it is predicted to gain under 4 meV more in the first or 8 meV in the second, and that gain is counted. One that runs out of steps may have up to 50 meV left. The size correction (after Kumagai and Oba) uses a static permittivity of 13 to 21 by axis.", "Aligned by the mean electrostatic potential, HSE06's valence-band top lies 0.53 eV below r²SCAN's, and its conduction-band bottom 0.04 eV below r²SCAN's, whose gap is 2.77 eV with the supercell's settings. Unless it is said below, a deep level stays put while those edges move, so its depth changes by that edge's shift.", "N₂ is taken as no richer than at 1000 K and 1 bar, and all else is at 0 K.", "The remaining notes are on the crystal's structure and ground state.", "The gap in r²SCAN is typically 20 to 30% too narrow, by our tests."], "caution": "Some of these results are doubtful; see the notes after them.", "values": {"host_band_gap_eV": 3.25, "stable_charges": [2, 1, 0, -1, -3], "transition_levels": [{"charges": "+2/+1", "above_valence_band_eV": 0.16, "below_conduction_band_eV": 3.1}, {"charges": "+1/0", "above_valence_band_eV": 1.44, "below_conduction_band_eV": 1.81}, {"charges": "0/-1", "above_valence_band_eV": 1.86, "below_conduction_band_eV": 1.39}, {"charges": "-1/-3", "above_valence_band_eV": 3.16, "below_conduction_band_eV": 0.1}], "formation_energy_with_fermi_level_at_valence_band_top_eV": {"+3": 1.88, "+2": 1.66, "+1": 1.81, "0": 3.25, "-1": 5.12, "-2": 8.94, "-3": 11.43}, "formation_energy_with_fermi_level_in_mid_gap_eV": 3.25, "growth_for_these_energies": {"favours_the_defect": "most", "chemical_potentials_from_elements_at_0_K_eV": {"N": -1.03}, "in_equilibrium_with": ["N₂ gas at 1000 K and 1 bar"]}, "opposite_growth": {"chemical_potentials_from_elements_at_0_K_eV": {"N": -2.25}, "in_equilibrium_with": ["solid CaMg₂ from the Materials Project"], "adds_to_formation_energy_eV": 1.22}, "unpaired_electrons": {"+2": 1, "+1": 2, "0": 1, "-1": 0, "-3": 0}, "capture_of_a_carrier": {"charge_before": 1, "captures": "electron", "zero_phonon_line_eV": 1.81, "relaxation_energy_eV": 0.92, "mean_phonon_energy_meV": 109, "huang_rhys_factor": 8.4, "classical_barrier_to_nonradiative_capture_eV": 0.22, "emission_peak_if_radiative_eV": 0.89, "emission_width_at_300_K_eV": 0.76}}, "structure": {"cell": {"a": 3.53, "c": 6.056}, "sites": [["Ca", "1a", 0, 0, 0], ["Mg", "2d", "1/3", "2/3", 0.3598], ["N", "2d", "1/3", "2/3", 0.7331]], "relaxed_in": "r²SCAN", "starting_structure": "a calculated one from the Materials Project"}, "ground_state": {"method": "r²SCAN", "program": "our DFT code", "energy_above_hull_meV_per_atom": 0, "magnetic_order": "none"}, "notes_on_the_results": {"notes": ["The level (−1/−3) takes more than one electron at once (negative U), and there the charge −2 lies 0.66 eV higher.", "At a charge of −3, it has 6 Mg at 2.05 Å. At a charge of −1, it has 1 N at 1.46 Å. At a charge of 0, with one unpaired electron and 81% of the atoms' spin on two N, it has 1 N at 1.40 Å. At a charge of +1, with two unpaired electrons and 81% of the atoms' spin on two N, it has 1 N at 1.28 Å. At a charge of +2, with one unpaired electron and 70% of the atoms' spin on two N, it has 1 N at 1.26 Å.", "From its element at 0 K, whatever else that would form, it costs 1.03 eV less.", "At a charge of +1 the defect can capture an electron from the conduction-band bottom, which frees 1.81 eV. The atoms then move, by 1.7 amu^½ Å in mass-weighted distance, and give 0.92 eV to phonons, so the emission peaks at 0.89 eV. Of that relaxation, 0.24 eV is the correction for the cell's size, mostly for the ions' polarisation beyond it. The motion and its forces are only those within the cell. By the forces that set off that motion, the phonons' mean energy is 109 meV, and so the Huang–Rhys factor is 8.4. That makes the band 0.75 eV wide at half its height in the cold, and 0.76 eV at 300 K. The two states' parabolas cross 0.22 eV up, which is the classical barrier to capture without light. Any error in HSE06's gap passes into these energies. Stiff modes rule the phonons' mean energy, so the Huang–Rhys factor is a lower bound. In our tests in GaN, this method's emission peaks were 0.15 to 0.9 eV too low.", "That near the valence-band top, and at so high a charge, (+2/+1) may not lie in the gap at all, given the error of the correction for the cell's size. That near the conduction-band bottom, and at so high a charge, (−1/−3) may not lie in the gap at all, given the error of the correction for the cell's size.", "At a charge of +3, where it isn't stable, the last carriers may be the band's own, which only so small a cell holds near the defect. The level (+2/+1) lies inside r²SCAN's own valence band, and would leave the gap if it moved with that edge to HSE06's. Each charge's spin was chosen at a k-point that splits degenerate levels, and in PBEsol unless another came close there, so a higher one may be the true one. Only its likeliest places were calculated, so a lower one may have been missed. Only the nearest neighbours are listed, so longer bonds may be left out. HSE06 often makes so wide a gap too narrow, by a few tenths of an eV or, in the widest, by over 2 eV, so levels may lie further from one edge or both than is given, and one just inside the true gap may be missed. The edges' error also passes into the formation energies of charged states, and of those with a shallow or localised carrier."], "on_the_method": {"known_error": "This sort of defect wasn't checked systematically, but donors' levels deeper than 0.1 eV were 0.4 eV from measured ones on average, and anion vacancies' 0.6 eV; formation energies were 0.5 eV off for Schottky and Frenkel pairs, nearly all in halides, and a like calculation of neutral oxygen vacancies was 0.8 eV off."}}, "run_times": {"this_property": ["Our DFT code, r²SCAN single point (5 atoms, 196 k-points): 4 s on 4 vCPUs (AMD EPYC).", "Our DFT code, HSE06 single point with band energies (5 atoms, 196 k-points, bands at 2 k-points): 14 s on 16 vCPUs (AMD EPYC).", "Our DFT code, r²SCAN single point with band energies (5 atoms, 320 k-points, bands at 4 k-points): 5 s on 4 vCPUs (AMD EPYC).", "Our DFT code, r²SCAN DFPT Γ-point phonons, permittivity and Born charges with their ground state (5 atoms, 288 k-points, further k-points of its own for the field's response): 13 s on 16 vCPUs (AMD EPYC).", "pydefect, finite-size charge corrections, 32 runs: 2 to 4 s each on 4 vCPUs (AMD EPYC), summing to 93 s.", "Its runs, timed or not, include those on the perfect crystal, and any on an element, but not those behind its hull of competing phases."]}}